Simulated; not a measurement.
{"film": "amorphous SiOₓ with x = 1.75", "guest": "Ta", "charge": "+1", "method": "Plane-wave PAW DFT in our DFT code, at Γ, in fixed periodic cells with one added atom of the guest. Many starts were proposed by a learned potential, and r²SCAN found every structure here, with a cutoff of 330 eV, coarse grids and a held total spin. Energies are single points at those structures, with a free spin and the program's search for lower electronic states, in r²SCAN, r²SCAN+rVV10 and PBEsol at 570 eV, and in HSE06 and DD-PBE0 at 510 eV. (The cutoffs are smooth, and the program's warnings quote their upper ends, 10% higher.) Another method may prefer another site, spin or path than r²SCAN's. DD-PBE0 is PBE0 with 1/ε∞ of exact exchange, here 0.43. A full shell with a wide gap was tested for a magnetic state only in r²SCAN. There is no spin–orbit coupling, and no thermal or zero-point term. A cell's highest filled and lowest empty Kohn–Sham levels are given where they lie at the guest, shifted for its images, which can put them outside the gap.", "cells": "The film is modelled by 5 periodic cells, with no surface, which were chosen from 12 for a low energy and a wide gap. Each was built from chosen groups, with no dangling bond, by Wooten, Winer and Weaire's bond switching on our own rough springs, at a chosen 2.2 g/cm³, so its chemistry is assumed, and a deposited film has more defects. The learned potential PET-MAD-S 1.6 then relaxed each, with or without a brief anneal, and kept whichever of 30 or more local disturbances lowered it, and r²SCAN+rVV10 relaxed it to zero stress. This record uses 2 of them.", "check_against_measurements": "This film and charge haven't been checked. In the method's main check, which it missed, singly charged ions' barriers in SiO₂ and As₂Se₃ were about a quarter too low. Six looser comparisons were from 56% too low to 31% too high, and four disputed or doubtful measurements were missed by factors of 2 to 9.", "known_errors": "Cells' barriers scatter by a median 21% of their mean. A missed chain leaves a barrier too high, and a missed site too low. Searched twice as hard from another seed, 11 barriers under 2.8 eV moved by a mean of 7% (37% at worst). Higher ones are usually too high: 11 moved by a mean of 12% (39% at worst), mostly downwards. The RPA, at r²SCAN's structures, differed from 113 full shells' barriers by a mean of 4%, and VASP's r²SCAN from 14 barriers by 1%. In cells four times as large, 9 barriers at charge +1 moved by a mean of 1.4%, and 3 other saddles weren't found again. Real films have rarer and deeper traps, and other defects, than a few small cells do.", "film_alone": {"atoms_in_a_cell": {"Si": 40, "O": 70}, "density_g_per_cm3": 2.28, "r²SCAN_permittivity_at_Γ_as_a_median_of_three_cells": {"static": 4.16, "optical": 2.35}, "gap_at_Γ_eV": {"r²SCAN": 4.88, "r²SCAN+rVV10": 4.83, "PBEsol": 4.38, "HSE06": 5.78, "DD-PBE0": 8.06}}, "definitions": "A cell's barrier is the highest top on the lowest chain of hops found that takes the guest from its lowest site to a site at least 10 Å away, and counts from the lowest site. The search, in r²SCAN, pulled the guest from the low sites in many directions, ran elastic bands between some of them, converged the saddles that mattered, and relaxed to both sides of each. The other methods were run only at the first site and r²SCAN's one or two highest tops, so they can miss their own highest. It's that atom's own barrier, with no field and no other defect. The charge is the whole cell's, and the barrier has no correction for its images. The film's strain energy is that of its atoms as they stand, with the guest taken away, over the untouched film. Its lasting change compares the last site with the first, each emptied and relaxed. Two of the film's atoms count as bonded up to 0.33 Å over their covalent radii's sum, unless both are Si, Ge, B or P and they share two or more N, O or C neighbours. A bond is listed as broken or made only if their distance also changes by over 0.5 Å, and a metal's contacts with metals, Si or Ge aren't listed.", "this_charge's_mean_energy_over_the_stablest_at_mid-gap_eV": {"r²SCAN": 0.45, "HSE06": 0.28}, "mean_barrier_eV": {"r²SCAN": 2.81, "r²SCAN+rVV10": 2.79, "PBEsol": 2.79, "HSE06": 2.99, "DD-PBE0": 3.14}, "methods_spread_percent_of_r²SCAN's": 12, "methods_agree_on_the_cells'_order": true, "rates": {"about": "log₁₀ of the rate a second of such a move, from each method's mean barrier, with an assumed prefactor of 10¹³ a second, no field, and the film and the charge unchanged. An error of 0.2 eV is 1.5 powers of ten at 400 °C.", "100 °C": {"r²SCAN": -25.0, "r²SCAN+rVV10": -24.7, "PBEsol": -24.7, "HSE06": -27.4, "DD-PBE0": -29.4, "r²SCAN's_slowest_and_fastest_cells": [-30.0, -19.9]}, "400 °C": {"r²SCAN": -8.0, "r²SCAN+rVV10": -7.9, "PBEsol": -7.9, "HSE06": -9.4, "DD-PBE0": -10.5, "r²SCAN's_slowest_and_fastest_cells": [-10.8, -5.2]}}, "by_cell": {"cell 1": {"search": "11 paths that a learned potential proposed, 456 pulls (137 of them drawing together atoms of the film that had lost a bond) and 16 bands met 221 sites and 47 converged saddles, in 18,981 force calls, of which the last 4,273 gained little or nothing.", "barrier_eV": {"r²SCAN": 2.43, "r²SCAN+rVV10": 2.43, "PBEsol": 2.5, "HSE06": 2.61, "DD-PBE0": 2.65}, "r²SCAN": {"lowest_site": {"film's_bonds_changed": {"broken": {"Si–O": 3}}, "neighbours_Å": "O 1.87, O 1.88, O 1.95, O 2.03", "cell's_moment_μB": 0, "highest_filled_level": {"over_the_film's_valence_edge_eV": 0.61, "share_on_the_guest": 0.29}, "lowest_empty_level": {"over_the_film's_valence_edge_eV": 2.57, "share_on_the_guest": 0.42}, "film's_strain_energy_eV": 13.77, "atoms_within_3.6_Å_of_the_guest_xyz": "O -0.33 1.84 0.07; O -0.10 -1.22 1.43; O 1.78 -0.43 -0.66; O -0.38 -0.55 -1.92; Si -2.11 -0.45 -1.49; Si 3.19 -0.08 0.08; Si 0.05 -2.85 1.53; Si 0.66 -0.48 -3.24; Si -1.32 3.04 -0.55; O 2.96 -0.22 1.66"}, "highest_top": {"distance_from_the_lowest_site_Å": 5.7, "film's_bonds_changed_since_then": {"broken": {"Si–O": 2}, "made": {"Si–O": 3}}, "neighbours_Å": "O 1.84, O 1.98, O 2.22, Si 2.54, O 2.88", "cell's_moment_μB": 0.0, "guest's_Hirshfeld_moment_μB": 0.57, "highest_filled_level": {"over_the_film's_valence_edge_eV": 1.16, "share_on_the_guest": 0.15}, "lowest_empty_level": {"over_the_film's_valence_edge_eV": 2.05, "share_on_the_guest": 0.57}, "film's_strain_energy_eV": 9.82, "atoms_within_3.6_Å_of_the_guest_xyz": "O -1.82 0.23 0.13; O 0.87 1.77 -0.21; O 1.83 -0.96 0.82; Si -0.60 -0.02 -2.47; O -0.54 -2.75 0.69; O 0.62 -0.36 3.12; Si 2.08 -0.46 2.44; O 0.23 1.30 -3.03; Si -3.02 1.37 -0.01; Si 2.73 -2.11 -0.08; O 2.79 -1.57 -1.59; Si 0.48 2.72 -2.27"}, "hops": [{"top_eV": 1.78, "neighbours_at_the_top_Å": "O 1.90, O 1.90, O 1.90, O 1.92, Si 2.57", "next_site_eV": 0.24, "neighbours_there_Å": "O 1.86, O 1.87, O 1.89, O 2.10", "guest_moves_Å": 0.3, "film's_largest_move_Å": 4.9, "lesser_sites_passed": 3}, {"top_eV": 2.07, "neighbours_at_the_top_Å": "O 1.85, O 1.86, Si 2.44, O 2.49, O 2.56, O 2.75", "next_site_eV": 0.66, "neighbours_there_Å": "O 1.70, O 2.16, O 2.41, O 2.47, Si 2.51, Si 2.62", "guest_moves_Å": 4.1, "film's_largest_move_Å": 2.7, "lesser_sites_passed": 5}, {"top_eV": 2.07, "top_is": "the highest point of a pull or a band, as no saddle converged", "neighbours_at_the_top_Å": "O 1.69, O 2.24, Si 2.63, O 2.67, Si 2.70", "next_site_eV": 0.51, "neighbours_there_Å": "O 1.69, O 2.25, O 2.26, O 2.41, Si 2.52, Si 2.54", "guest_moves_Å": 0.9, "film's_largest_move_Å": 1.0}, {"top_eV": 2.01, "neighbours_at_the_top_Å": "O 1.71, O 2.12, O 2.14, O 2.23", "next_site_eV": 0.47, "neighbours_there_Å": "O 1.72, O 1.85, O 2.25, O 2.39, Si 2.63", "guest_moves_Å": 2.8, "film's_largest_move_Å": 3.6, "lesser_sites_passed": 4}, {"top_eV": 2.43, "neighbours_at_the_top_Å": "O 1.84, O 1.98, O 2.22, Si 2.54, O 2.88", "next_site_eV": 0.82, "neighbours_there_Å": "O 1.85, O 1.86, O 2.18, Si 2.54, O 2.67, Si 2.71", "guest_moves_Å": 2.1, "film's_largest_move_Å": 2.5, "lesser_sites_passed": 3}, {"top_eV": 2.35, "top_is": "the highest point of a pull or a band, as no saddle converged", "neighbours_at_the_top_Å": "O 1.83, O 2.10, O 2.20, Si 2.47, O 2.52, O 2.74", "next_site_eV": 2.21, "neighbours_there_Å": "O 1.94, O 2.26, Si 2.27, O 2.41, O 2.49, O 2.58, O 2.58, Si 2.65", "guest_moves_Å": 2.5, "film's_largest_move_Å": 1.5, "lesser_sites_passed": 1}], "film's_bonds_changed_at_the_end": {"broken": {"Si–O": 1}, "made": {"Si–O": 3}}, "lasting_change_in_the_film_eV": -3.87}}, "cell 2": {"search": "7 paths that a learned potential proposed, 486 pulls (195 of them drawing together atoms of the film that had lost a bond) and 28 bands met 314 sites and 61 converged saddles, in 23,708 force calls, of which the last 7,205 gained little or nothing.", "barrier_eV": {"r²SCAN": 3.18, "r²SCAN+rVV10": 3.16, "PBEsol": 3.07, "HSE06": 3.36, "DD-PBE0": 3.63}, "r²SCAN": {"lowest_site": {"film's_bonds_changed": {"broken": {"Si–O": 3}, "made": {"Si–O": 1}}, "neighbours_Å": "O 1.86, O 1.88, O 1.93, Si 2.60, Si 2.73", "cell's_moment_μB": 0, "highest_filled_level": {"over_the_film's_valence_edge_eV": 0.74, "share_on_the_guest": 0.24}, "lowest_empty_level": {"over_the_film's_valence_edge_eV": 2.18, "share_on_the_guest": 0.45}, "film's_strain_energy_eV": 14.42, "atoms_within_3.6_Å_of_the_guest_xyz": "O 1.13 0.18 -1.47; O 0.25 0.65 1.74; O -0.31 -1.90 -0.06; Si -2.57 0.31 -0.27; Si -0.85 2.52 -0.59; Si -0.26 1.97 2.61; Si -1.22 -2.97 0.72; O -2.55 1.86 -1.12; Si 1.79 -0.23 -2.90; O -1.29 2.80 1.51; O -3.28 0.63 1.18"}, "highest_top": {"distance_from_the_lowest_site_Å": 5.4, "film's_bonds_changed_since_then": {"broken": {"Si–O": 3}, "made": {"Si–O": 3}}, "neighbours_Å": "O 1.85, O 1.86, O 2.15, O 2.36, Si 2.78, O 2.86", "cell's_moment_μB": 0.0, "guest's_Hirshfeld_moment_μB": 0.4, "highest_filled_level": {"over_the_film's_valence_edge_eV": -0.08, "share_on_the_guest": 0.4}, "lowest_empty_level": {"over_the_film's_valence_edge_eV": 1.29, "share_on_the_guest": 0.42}, "film's_strain_energy_eV": 13.43, "atoms_within_3.6_Å_of_the_guest_xyz": "O -1.28 0.47 1.25; O 1.24 -0.53 1.28; O 0.59 0.66 -1.95; O -1.76 0.84 -1.33; Si -0.56 1.90 -1.81; Si -1.14 -2.27 -1.12; O 1.86 -1.37 -1.68; Si 0.58 -0.95 -2.67; Si 1.37 -0.32 2.93; Si -1.39 0.63 2.89; O -2.48 -1.59 -1.80; O -0.15 -0.23 3.49; Si -3.06 -0.10 -1.71; O 3.24 1.35 0.81"}, "hops": [{"top_eV": 2.41, "neighbours_at_the_top_Å": "O 1.84, O 1.96, Si 2.39", "next_site_eV": 0.18, "neighbours_there_Å": "O 1.69, O 2.23, O 2.23, Si 2.53, Si 2.66", "guest_moves_Å": 2.0, "film's_largest_move_Å": 2.8, "lesser_sites_passed": 6}, {"top_eV": 3.13, "neighbours_at_the_top_Å": "O 1.91, O 1.99, Si 2.37, Si 2.43", "next_site_eV": 0.99, "neighbours_there_Å": "O 1.86, O 1.91, O 2.08, Si 2.50, O 2.62", "guest_moves_Å": 3.4, "film's_largest_move_Å": 2.6, "lesser_sites_passed": 8}, {"top_eV": 2.34, "neighbours_at_the_top_Å": "O 1.88, O 1.96, O 2.09, O 2.31, Si 2.59", "next_site_eV": 1.17, "neighbours_there_Å": "O 1.88, O 1.89, O 2.14, O 2.46, Si 2.56, Si 2.59", "guest_moves_Å": 0.7, "film's_largest_move_Å": 1.9}, {"top_eV": 3.18, "neighbours_at_the_top_Å": "O 1.85, O 1.86, O 2.15, O 2.36, Si 2.78, O 2.86", "next_site_eV": 1.32, "neighbours_there_Å": "O 1.85, O 2.10, O 2.11, O 2.23, Si 2.50", "guest_moves_Å": 3.1, "film's_largest_move_Å": 3.0, "lesser_sites_passed": 3}, {"top_eV": 2.89, "neighbours_at_the_top_Å": "O 1.85, O 2.04, O 2.17, O 2.82, Si 2.87", "next_site_eV": 1.5, "neighbours_there_Å": "O 2.10, O 2.15, O 2.27, O 2.32, Si 2.43, Si 2.54", "guest_moves_Å": 2.3, "film's_largest_move_Å": 2.1, "lesser_sites_passed": 1}, {"top_eV": 3.16, "neighbours_at_the_top_Å": "O 2.15, O 2.22, O 2.25, O 2.33, Si 2.41", "next_site_eV": 2.64, "neighbours_there_Å": "O 2.20, O 2.25, O 2.35, O 2.50, O 2.59", "guest_moves_Å": 3.7, "film's_largest_move_Å": 0.8, "lesser_sites_passed": 2}], "film's_bonds_changed_at_the_end": {"broken": {"Si–O": 1}, "made": {"Si–O": 3}}, "lasting_change_in_the_film_eV": -2.75}}}, "doubts": ["Some of these results are doubtful; see the notes after them."], "notes_on_the_results": {"doubts": ["At the highest top in cell 1, the state in r²SCAN, r²SCAN+rVV10, PBEsol, HSE06 and DD-PBE0 has opposite spins on different atoms, but the structure was found without spin.", "In cell 1 the single points put the barrier far from the search's own, so an electronic state probably differs.", "At the highest top in cell 2, the state in r²SCAN, r²SCAN+rVV10, HSE06 and DD-PBE0 has opposite spins on different atoms, but the structure was found without spin.", "In cell 2 the guest leaves the film damaged, so a lower way probably exists, which may be a collective one."]}, "run_times": ["further relaxations at one charge, in r²SCAN at the searches' cutoff, in our DFT code, 2 runs (111 atoms): 103 to 120 s each on one H100.", "a stretch of the search for hops, in r²SCAN at the searches' cutoff, in our DFT code, 4 runs (111 atoms): 495 to 2,131 s each on one H100.", "searches for saddles and their ends with a learned potential, and not DFT, 4 runs (111 atoms): 251 to 456 s each on one shared H100.", "saddles from proposed paths, in r²SCAN at the searches' cutoff, in our DFT code, 2 runs (111 atoms): 247 to 365 s each on one H100.", "bands that could complete a lower chain, in r²SCAN at the searches' cutoff, in our DFT code (111 atoms): 68 s on one H100.", "single points in r²SCAN, with the search for lower states, in our DFT code, 8 runs (110 to 111 atoms): 64 to 1,995 s each on 8 vCPUs (AMD EPYC 9755).", "single points in r²SCAN, then r²SCAN+rVV10, then PBEsol, with the search for lower states, in our DFT code, 6 runs (111 atoms): 320 to 778 s each on 8 vCPUs (AMD EPYC 9755).", "single points in HSE06, then DD-PBE0, with the search for lower states, in our DFT code, 6 runs (111 atoms): 32 to 55 s each on one H100.", "relaxations of the film with the guest taken out, in r²SCAN at the searches' cutoff, in our DFT code, 2 runs (110 atoms): 413 to 520 s each on 4 vCPUs (AMD EPYC 9755)."]}